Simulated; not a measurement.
{"formula": "CaZrAs2", "space_group": "R3m", "property": "Bader charges", "method": {"name": "r²SCAN, with Bader's analysis of the density", "program": "our DFT code", "known_error": "In our tests on over 100 crystals, our DFT code's and VASP's mean charges of an element differed by 0.01 e in the median, and by about 0.3 e at most, in perchlorates, where our DFT code's match a calculation with all the electrons."}, "notes": ["Sites are numbered by element in the order of the structure's list, and are given only where an element's atoms differ by 0.05 e or more.", "A Bader charge is not an oxidation state: in a salt it's usually smaller, and in an alloy it also counts how the atoms share the space.", "Our own script averages the atoms' charges, and gives any maximum of the density on a bond between two like atoms of a non-metal or metalloid to those atoms.", "Electrons between the atoms, as in an electride, count as an atom's unless the density has a maximum there."], "structure": {"cell": {"a": 3.943, "c": 20.961}, "sites": [["Ca", "3a", 0, 0, 0], ["Zr", "3a", 0, 0, 0.1711], ["As", "3a", 0, 0, 0.5771], ["As", "3a", 0, 0, 0.7621]], "relaxed_in": "r²SCAN", "starting_structure": "a calculated one from the Alexandria database"}, "values": {"mean_charges_e": {"Ca": 1.41, "Zr": 1.82, "As": -1.62}, "charges_of_unlike_sites_e": {"As1": -1.65, "As2": -1.58}, "mean_basin_volumes_Å3": {"Ca": 14.4, "Zr": 14.5, "As": 32.6}}, "ground_state": {"method": "r²SCAN", "program": "our DFT code", "energy_above_hull_meV_per_atom": 87, "magnetic_order": "none"}, "notes_on_the_results": {"notes": ["The remaining notes are on the crystal's structure and ground state.", "The crystal lies 87 meV per atom above another structure of this formula, one from Alexandria in space group R-3m."]}, "run_times": {"this_property": ["Our DFT code, r²SCAN single point with Bader charges (4 atoms, 2,704 k-points): 34 s on 4 vCPUs (Intel Xeon)."]}}